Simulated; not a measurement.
{"formula": "C16H21N3", "space_group": "Cc", "property": "effective masses", "method": {"name": "r²SCAN+rVV10 without spin–orbit coupling or phonons, as the bare bands' conductivity masses, averaged over each edge's carriers at 300 K", "program": "The DFT code and BoltzTraP2 26.3.1"}, "notes": ["A carrier's mass is the harmonic mean over directions.", "The distance to the next band is the least at one k-point, among the states within 0.1 eV of the edge.", "A density-of-states mass gives the effective density of states at 300 K, and can lie under the conductivity mass where a band isn't parabolic.", "Values are capped at 50 mₑ. A heavier mass is only rough, and the interpolation's noise can make it far too light.", "Coordinates of k are in the reciprocal axes of the conventional cell.", "The remaining notes are on the crystal's structure and ground state.", "In a crystal of molecules, the gap in r²SCAN+rVV10 was typically 35 to 45% narrower than by G₀W₀ in our tests."], "caution": "Some of these results are doubtful; see the notes after them.", "structure": {"cell": {"a": 6.048, "b": 17.366, "c": 13.367, "beta": 99.56}, "sites": [["C", "4a", 0, 0.0341, 0], ["C", "4a", 0.0379, 0.3544, 0.3594], ["C", "4a", 0.0412, 0.0716, 0.6162], ["C", "4a", 0.0519, 0.2097, 0.1537], ["C", "4a", 0.1079, 0.3969, 0.2823], ["C", "4a", 0.1049, 0.0935, 0.4391], ["C", "4a", 0.1035, 0.099, 0.067], ["C", "4a", 0.2241, 0.1682, 0.4767], ["C", "4a", 0.2276, 0.1004, 0.6971], ["C", "4a", 0.2352, 0.0574, 0.3623], ["C", "4a", 0.2804, 0.2238, 0.1773], ["C", "4a", 0.3125, 0.165, 0.8486], ["C", "4a", 0.3358, 0.1082, 0.0876], ["C", "4a", 0.3647, 0.3882, 0.8871], ["C", "4a", 0.4254, 0.1716, 0.1429], ["C", "4a", 0.4513, 0.0804, 0.6998], ["H", "4a", 0.0172, 0.0491, 0.9223], ["H", "4a", 0.1055, 0.3205, 0.6578], ["H", "4a", 0.1542, 0.3368, 0.4262], ["H", "4a", 0.1362, 0.2002, 0.5285], ["H", "4a", 0.1495, 0.0078, 0.3237], ["H", "4a", 0.2334, 0.2052, 0.4115], ["H", "4a", 0.2569, 0.0994, 0.304], ["H", "4a", 0.2839, 0.4105, 0.2858], ["H", "4a", 0.2505, 0.1997, 0.9058], ["H", "4a", 0.2653, 0.3629, 0.9401], ["H", "4a", 0.278, 0.4398, 0.854], ["H", "4a", 0.3449, 0.2739, 0.2209], ["H", "4a", 0.3189, 0.4672, 0.5026], ["H", "4a", 0.3947, 0.1568, 0.5151], ["H", "4a", 0.3679, 0.3469, 0.8258], ["H", "4a", 0.4008, 0.0387, 0.3999], ["H", "4a", 0.4425, 0.0668, 0.0582], ["H", "4a", 0.4157, 0.3823, 0.0993], ["H", "4a", 0.4335, 0.2508, 0.6794], ["H", "4a", 0.4566, 0.474, 0.1524], ["H", "4a", 0.4979, 0.0473, 0.6379], ["N", "4a", 0.111, 0.0393, 0.526], ["N", "4a", 0.1598, 0.1429, 0.77], ["N", "4a", 0.4629, 0.351, 0.5998]], "relaxed_in": "r²SCAN+rVV10", "starting_structure": "a measured one from the Crystallography Open Database"}, "values": {"electron_mass_mₑ": 6.0, "electron_masses_by_direction_mₑ": {"at 4° from c": 3.1, "at 4° from the normal to the bc plane": 9.5, "along b": 14}, "electron_density_of_states_mass_mₑ": 4.9, "effective_density_of_conduction_states_at_300_K_per_cm3": 2.7e+20, "conduction_bottom_at": "zone-boundary point k = (0, 1, 0)", "distance_to_the_next_conduction_band_eV": 0.0, "hole_mass_mₑ": "over 50", "hole_masses_by_direction_mₑ": {"along b": 50, "at 20° from [101]": "over 50", "at 22° from [10−1]": "over 50"}, "hole_density_of_states_mass_mₑ": 21, "effective_density_of_valence_states_at_300_K_per_cm3": 2.3e+21, "valence_top_at": "near k = (0.23, 0, −0.21)", "distance_to_the_next_valence_band_eV": 0.0}, "ground_state": {"method": "r²SCAN+rVV10", "program": "dft", "energy_above_hull_meV_per_atom": 152, "magnetic_order": "none"}, "notes_on_the_results": {"notes": ["Holes, whose edge lies at a point near k = (0.23, 0, −0.21): 49.6 mₑ along b, 100 at 20° from [101] and 250 at 22° from [10−1], with a harmonic mean of 88. Their density-of-states mass, with all bands and valleys, is 20.5 mₑ. At the edge's own wavevector, the next band lies 0.03 eV lower. Among the states within 0.1 eV of the edge, that vertical distance falls to zero.", "HSE06 puts the valence top at Γ, so the holes' masses may differ from these.", "The remaining notes are on the crystal's structure and ground state.", "Its volume ends 7% smaller than in the measured structure from which it began. The calculation leaves out thermal and zero-point expansion."], "on_the_method": {"known_error": "We have no test on crystals of molecules or on bands as narrow as its electrons' and holes', whose masses depend strongly on the functional, and whose real carriers often hop as small polarons."}}, "run_times": {"this_property": ["r²SCAN+rVV10 single point with band energies, 6 runs (80 atoms, 16 k-points): from 25 s (bands at 1 k-point) to 5.1 min (bands at 320 k-points) on 16 vCPUs (Intel Xeon), summing to 15 min.", "BoltzTraP2, band interpolation and Boltzmann transport (80 atoms, 6 bands, 214 irreducible k-points): 5 s on 4 vCPUs (Intel Xeon).", "Together these used 4.1 vCPU-hours."]}}